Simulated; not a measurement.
{"formula": "AcMg2VN4", "space_group": "Pmn2_1", "property": "spin–orbit splittings at the band edges", "method": {"name": "r²SCAN with spin–orbit coupling", "program": "dft", "known_error": "In our tests on 11 semiconductors with no atom heavier than tellurium, r²SCAN's split-off energies were typically 5% under the measured ones (in Carrier and Wei, arXiv:cond-mat/0403409), while its gaps are usually too narrow, and its spin splittings have had only one test against measurement (Sakano et al., arXiv:1205.3005)."}, "notes": ["The bands, and so the gap, were made self-consistent with spin–orbit coupling, with no atom moved.", "Coordinates of k are in the reciprocal axes of the conventional cell.", "The remaining notes are on the crystal's structure and ground state.", "The gap in r²SCAN is typically 20 to 30% too narrow, by our tests."], "values": {"r²SCAN_gap_without_the_coupling_eV": 2.72, "r²SCAN_gap_with_the_coupling_eV": 2.67, "valence_top_at": "zone-boundary point k = (0, 0.5, 0)", "conduction_bottom_at": "near k = (0.5, 0.28, 0.42)", "valence_spin_splitting_meV": 0, "valence_spin_splitting_coefficient_α_eV_Å": "under 0.05", "conduction_spin_splitting_meV": 11}, "structure": {"cell": {"a": 7.256, "b": 5.765, "c": 5.523}, "sites": [["Mg", "4b", 0.2443, 0.1587, 0], ["Ac", "2a", 0, 0.3457, 0.4886], ["V", "2a", 0, 0.7002, 0.0052], ["N", "2a", 0, 0.3795, 0.9738], ["N", "2a", 0, 0.7519, 0.3292], ["N", "4b", 0.2005, 0.8279, 0.8682]], "relaxed_in": "r²SCAN", "starting_structure": "a calculated one from the Alexandria database"}, "ground_state": {"method": "r²SCAN", "program": "dft", "energy_above_hull_meV_per_atom": 0, "magnetic_order": "none"}, "notes_on_the_results": {"notes": ["Without the coupling, the valence edge at the zone-boundary point k = (0, 0.5, 0) has three levels within 200 meV. With it, the second pair of levels there lies 149 meV lower than the first, and the third 270 meV lower. The closest fit to one threefold level has a split-off energy of 143 meV. That doesn't count as a value, since without the coupling another level lies only 242 meV beyond them, and may be among those pairs.", "Without the coupling, the conduction edge isn't a threefold level that lies clear of the other bands, so it gets no split-off energy.", "Spins at the valence edge: the band's two branches lie within 1 meV of each other. Near the zone-boundary point k = (0, 0.5, 0) they have no splitting that is linear in k, or one with a coefficient under 0.05 eV Å.", "Spins at the conduction edge: the band's two branches lie 11 meV apart, with their spins along [1 0 0]. The edge is a valley away from the k-points at which time reversal makes them meet, so it has no linear coefficient."]}, "run_times": {"this_property": ["r²SCAN+SOC single point with band energies (16 atoms, 36 k-points, with a search for the band edges over many further k-points): 4.2 min on 16 vCPUs (AMD EPYC)."]}}